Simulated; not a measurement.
{"formula": "Cu2MgSiSeS3", "space_group": "Cm", "property": "point defect", "of": {"defect": "P on Si's site"}, "method": {"name": "HSE06 supercell at one k-point, with the atoms held where r²SCAN left them after a search in PBEsol, and corrected for its size", "program": "VASP 6.6.1, with our DFT code for the band gap and the permittivities, and pydefect 0.10.1 for the correction"}, "notes": ["Charges from +1 to −3 were calculated, in a supercell of 48 atoms whose images lie 10.1 Å apart. There, at one mean-value k-point, away from Γ, VASP relaxed 21 defect structures with PBEsol, and then, with r²SCAN, the best at each charge that the defect held. A relaxation stops, often at its first step in the second functional, once it is predicted to gain under 4 meV more in the first or 8 meV in the second, and that gain is counted. One that runs out of steps may have up to 50 meV left. The size correction (after Kumagai and Oba) uses a static permittivity of 8.4 to 8.6 by axis.", "Only the nearest neighbours are listed, so longer bonds may be left out.", "The remaining notes are on the crystal's structure and ground state.", "r²SCAN puts Cu's and Ag's filled d levels too high, so such a compound's gap is typically 0.6 to 1.1 eV too narrow, and can close."], "caution": "Some of these results are doubtful; see the notes after them.", "structure": {"cell": {"a": 7.73, "b": 7.718, "c": 6.441, "beta": 126.28}, "sites": [["Cu", "4b", 0, 0.236, 0], ["Mg", "2a", 0.4921, 0, 0.4727], ["Si", "2a", 0.9837, 0, 0.4826], ["Se", "2a", 0.3494, 0, 0.746], ["S", "2a", 0.8867, 0, 0.7336], ["S", "4b", 0.3639, 0.2769, 0.234]], "relaxed_in": "r²SCAN", "starting_structure": "a calculated one from the Open Quantum Materials Database"}, "values": {"host_band_gap_eV": 2.69, "stable_charges": [1, -1, -2, -3], "further_charges_may_be_stable": true, "transition_levels": [{"charges": "+1/-1", "above_valence_band_eV": 1.61, "below_conduction_band_eV": 1.07}, {"charges": "-1/-2", "above_valence_band_eV": 2.49, "below_conduction_band_eV": 0.2}, {"charges": "-2/-3", "above_valence_band_eV": 2.51, "below_conduction_band_eV": 0.18}]}, "ground_state": {"method": "r²SCAN", "program": "our DFT code", "energy_above_hull_meV_per_atom": 15, "magnetic_order": "none"}, "notes_on_the_results": {"notes": ["VASP then ran HSE06 on five of the defect's structures and on the perfect cell, with the atoms held. Those are the states that were stable in r²SCAN or might become so, and the hybrid hasn't tested any other charge. The valence-band top is the perfect cell's highest level, moved by r²SCAN's step from its k-point to the true top, and the gap of 2.7 eV is HSE06's by our DFT code.", "As the Fermi level rises through the gap, the defect's charge goes from +1 to −1, then −2, then −3. (+1/−1) lies 1.61 eV above the valence-band top and 1.07 eV below the conduction-band bottom. It takes more than one electron at once, but there the charge 0 lies 0.04 eV higher, so near that a negative U isn't shown. (−1/−2) lies 2.49 eV above the valence-band top and 0.20 eV below the conduction-band bottom. (−2/−3) lies 2.51 eV above the valence-band top and 0.18 eV below the conduction-band bottom.", "Counting from the valence-band top, the study from r²SCAN's energies, in the same gap, has (+1/0) at 1.56 eV; (0/−1) at 1.69 eV; (−1/−2) at 2.42 eV; (−2/−3) at 2.65 eV.", "At a charge of +1, it has 3 S at 2.12 Å and 1 Se at 2.25 Å, where Si had 3 S at 2.15 Å and 1 Se at 2.28 Å. At a charge of −1, it has 2 S at 2.15 to 2.28 Å and 1 Se at 2.27 Å, where Si had 3 S at 2.15 Å and 1 Se at 2.28 Å (of which 1 S is now 3.75 Å away), and lies 1.5 Å off the site, and one Mg atom has moved 1.9 Å towards the defect's site. At a charge of −2, with one unpaired electron and 42% of the atoms' spin on one P, it has 1 S at 2.13 Å, 1 Se at 2.24 Å and 1 Cu at 2.36 Å, where Si had 3 S at 2.15 Å and 1 Se at 2.28 Å (of which 2 S are now 3.04 to 3.97 Å away), and lies 1.8 Å off the site, and one Mg atom has moved 2.2 Å towards the defect's site. At a charge of −3, it has 1 S at 2.18 Å, 1 Se at 2.42 Å and 2 Mg at 2.49 to 2.62 Å, where Si had 3 S at 2.15 Å and 1 Se at 2.28 Å (of which 2 S are now 2.79 to 3.48 Å away), and lies 1.3 Å off the site, and one Mg atom has moved 2.0 Å towards the defect's site.", "That near the conduction-band bottom, and at so high a charge, (−1/−2) and (−2/−3) may not lie in the gap at all, given the error of the correction for the cell's size.", "The charge −2 is stable by only 0.01 eV, which is within this method's error, so it may not be stable at all. HSE06 often makes so wide a gap too narrow, by a few tenths of an eV or, in the widest, by over 2 eV, so levels may lie further from one edge or both than is given, and one just inside the true gap may be missed."], "on_the_method": {"known_error": "Twenty donors' levels were 0.13 eV from measured ones on average, but the eight deeper than 0.1 eV were 0.3 off and the worst 1.2."}}, "run_times": {"this_property": ["Our DFT code, r²SCAN single point (8 atoms, 60 k-points): 10 s on 4 vCPUs (AMD EPYC).", "Our DFT code, HSE06 single point with band energies (8 atoms, 60 k-points, bands at 3 k-points): 53 s on 16 vCPUs (AMD EPYC).", "Our DFT code, r²SCAN single point with band energies (8 atoms, 128 k-points, bands at 4 k-points): 16 s on 4 vCPUs (AMD EPYC).", "Our DFT code, r²SCAN DFPT Γ-point phonons, permittivity and Born charges with their ground state (8 atoms, 100 k-points, further k-points of its own for the field's response): 38 s on 16 vCPUs (AMD EPYC).", "pydefect, finite-size charge corrections, 26 runs: 2 to 3 s each on 4 vCPUs (AMD EPYC), summing to 55 s.", "Its runs, timed or not, include those on the perfect crystal, and the semilocal search for the defect's structures."]}}